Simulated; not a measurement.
{"formula": "Mn6Rh5Pt", "space_group": "Immm", "property": "relaxed structure and formation energy", "method": {"name": "r²SCAN", "program": "dft", "known_error": "On magnetic metals in our tests, it missed measured formation enthalpies by 0.08 eV per atom and volumes by 2% on average. Its competing phases and elements may have used any of our builds. Put on one zero, their energies agreed within 0.13 meV per atom in nine of ten, but about one magnetic run in fifty ended in another state."}, "notes": ["A learned potential took the relaxation's first steps, and DFT finished it. No distortion of lower symmetry was looked for, except any that an order of spins or orbitals brings, so the crystal may be unstable against one.", "The values with spin–orbit coupling rest on a further run, with no atom moved and the spins started along c. All the others leave it out.", "The hull is built from a list of measured and predicted phases of these elements, in the same method. Most of those were relaxed by a learned potential and then loosely by DFT, which in a few left the potential's cell as it was.", "In our tests the cohesive energies of 22 transition metals missed by 0.4 eV per atom on average, and a compound carries its elements' errors in proportion.", "The states at the Fermi level are averaged over about 0.1 eV.", "A label such as Mn1 counts that element's sites, in the structure's order.", "The formation energy is relative to antiferromagnetic δ-Mn (lower in r²SCAN than its usual form), fcc Rh and fcc Pt.", "r²SCAN can give a metal moments that are too large, or that the real one lacks, and can choose the wrong order.", "r²SCAN's large moments on Mn made several metals' volumes over 5% too large in our tests."], "caution": "Some of these results are doubtful; see the notes after them.", "values": {"formation_energy_eV_per_atom": -0.475, "energy_above_hull_meV_per_atom": 10, "cohesive_energy_eV_per_atom": 4.83, "band_gap_eV": 0.0, "states_at_fermi_level_per_eV_per_atom": 0.52, "unenhanced_sommerfeld_coefficient_mJ_per_K2_per_mol_of_atoms": 1.23, "density_g_per_cm3": 10.15, "volume_Å3_per_atom": 14.17, "magnetic_order": "antiferromagnetic", "kind_of_order_is_decided_in_this_method": false, "net_moment_μB_per_formula_unit": 0.0, "formation_energy_with_spin_orbit_eV_per_atom": -0.47, "band_gap_with_spin_orbit_eV": 0.0, "states_at_fermi_level_with_spin_orbit_per_eV_per_atom": 0.53, "dimensions_of_bonding": 3, "is_polar": false, "nearest_neighbours_Å": {"Mn–Rh": 2.62, "Mn–Pt": 2.65}, "neighbours": {"Mn1": "6 Rh (2 at 2.62, 2 at 2.65 and 2 at 2.66 Å), 2 Pt at 2.65 Å and 5 Mn (4 at 3.03 and 1 at 3.04 Å)", "Mn2": "7 Rh at 2.62 to 2.65 Å, 1 Pt at 2.66 Å and 6 Mn at 3.01 to 3.13 Å", "Rh1": "8 Mn (4 at 2.62 and 4 at 2.65 Å), 4 Rh at 3.04 Å and 2 Pt at 3.10 Å", "Rh2": "8 Mn (2 at 2.62, 4 at 2.63 and 2 at 2.65 Å) and 6 Rh (2 at 3.00, 2 at 3.04 and 2 at 3.10 Å)", "Rh3": "8 Mn (2 at 2.63, 4 at 2.64 and 2 at 2.66 Å), 4 Rh (2 at 3.00 and 2 at 3.10 Å) and 2 Pt at 3.02 Å", "Pt": "8 Mn (4 at 2.65 and 4 at 2.66 Å) and 6 Rh (4 at 3.02 and 2 at 3.10 Å)"}, "lowest_mixture_of_other_formulas": [{"formula": "Mn4Rh3Pt", "space_group": "R-3m", "share_of_atoms": 0.667, "formation_energy_eV_per_atom": -0.518, "structure_is_by_analogy": true}, {"formula": "MnRh", "space_group": "Pm-3m", "share_of_atoms": 0.333, "formation_energy_eV_per_atom": -0.42, "structure_is_from": "the Materials Project"}], "energy_above_that_mixture_meV_per_atom": 10}, "structure": {"cell": {"a": 4.262, "b": 6.206, "c": 12.854}, "sites": [["Mn", "4g", 0, 0.2453, 0], ["Mn", "8l", 0, 0.2523, 0.3325], ["Rh", "2b", 0, 0.5, 0.5], ["Rh", "4i", 0, 0, 0.1687], ["Rh", "4j", 0.5, 0, 0.3333], ["Pt", "2c", 0.5, 0.5, 0]], "relaxed_in": "r²SCAN", "before_relaxation": {"source": "a calculated one from the Alexandria database", "space_group": "Immm", "cell": {"a": 4.329, "b": 6.071, "c": 12.979}, "sites": [["Mn", "4g", 0, 0.246, 0], ["Mn", "8l", 0, 0.2519, 0.3319], ["Rh", "2b", 0, 0.5, 0.5], ["Rh", "4i", 0, 0, 0.1668], ["Rh", "4j", 0.5, 0, 0.3342], ["Pt", "2c", 0.5, 0.5, 0]]}}, "notes_on_the_results": {"notes": ["Another structure of this formula, one built by analogy with a form of Rh₅PtZn₆, in space group Cmmm, lies 1 meV per atom below the crystal, which counts as a tie, and has nearly the same volume.", "The magnetic order is undecided, since the lowest states are too close to rank with confidence.", "Against the structure on which the magnetic orders were first compared, the lowest one's relaxation strains the crystal by up to 2.1%."]}, "run_times": {"relaxation_and_ground_state": ["The learned potential PET-OMat, first guess at the structure, which DFT may not use (12 atoms): 10 s on 4 vCPUs (AMD EPYC).", "r²SCAN single point, 8 runs (12 atoms, spin-polarised): from 17 s to 83 s (both of those: 192 k-points, light settings) on 4 vCPUs (Intel Xeon), summing to 7.6 min.", "r²SCAN single point, 20 runs (spin-polarised): from 7 s (24 atoms, 96 k-points, light settings) to 2.3 min (48 atoms, 120 k-points) on 16 vCPUs, summing to 13 min.", "r²SCAN relaxation, 7 runs (spin-polarised): from 18 s (12 atoms, 240 k-points, 4 steps) to 5.5 min (48 atoms, 72 k-points, 6 steps) on 16 vCPUs (Intel Xeon), summing to 12 min.", "r²SCAN single point with band energies (24 atoms, 270 k-points, bands at 152 k-points, spin-polarised): 74 s on 16 vCPUs (Intel Xeon).", "r²SCAN single point with density of states (24 atoms, 64 k-points, 512-point k-mesh for the density of states, spin-polarised): 88 s on 16 vCPUs (Intel Xeon).", "r²SCAN+SOC single point with density of states (24 atoms, 64 k-points, 512-point k-mesh for the density of states): 5.2 min on 16 vCPUs (Intel Xeon).", "Together these used 9.2 vCPU-hours."]}}